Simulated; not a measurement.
{"formula": "Li3Mg2PuO6", "space_group": "C2/m", "property": "refractive index and optical absorption", "method": {"name": "r²SCAN by independent particles, moved to HSE06's gap, without excitons, local fields, phonons or spin–orbit coupling", "program": "dft", "known_error": "We have no test on magnets, and in our tests on 54 other crystals with direct gaps over 1.2 eV, it missed the refractive index measured below the gap by 3% on average."}, "notes": ["Spin–orbit coupling, which is left out, splits a partly filled f shell, and may change the gap and this spectrum markedly.", "The onsets share the error of HSE06's gap. We have no test on such magnets, and in our tests on four magnetic dioxides of actinides HSE06 missed the measured gap by 0.3 eV on average.", "The remaining notes are on the crystal's structure and ground state.", "A partly filled 5f shell has several states in r²SCAN, and a calculation can end in one that is up to 0.1 eV per atom above the lowest, with another gap and another ranking of the magnetic orders.", "r²SCAN puts the filled 5f levels of plutonium too high and the empty ones too low, so the real gap may be much wider than r²SCAN's, as it was by 1.5 to 2 eV in our tests of three dioxides.", "r²SCAN can choose the wrong magnetic order, or give one to a crystal that really has none."], "caution": "Some of these results are doubtful; see the notes after them.", "values": {"refractive_index_at_long_wavelengths": 1.89, "electronic_permittivity": 3.58, "refractive_index_at_589_nm": 1.93, "refractive_index_at_589_nm_by_polarisation": {"at 29° from c": 1.86, "along b": 1.94, "at 11° from a": 1.98}, "birefringence_at_long_wavelengths": 0.106, "birefringence_at_589_nm": 0.116, "abbe_number": 33, "onset_of_direct_absorption_at_1_per_μm_eV": 3.38, "onset_above_band_gap_eV": 0.23, "onset_of_direct_absorption_at_10_per_μm_eV": 5.32, "direct_absorption_at_589_nm_per_μm": 0, "efficiency_of_an_ideal_solar_cell_0.5_μm_thick_by_direct_absorption_percent": 0.8}, "structure": {"cell": {"a": 5.307, "b": 9.363, "c": 5.166, "beta": 108.06}, "sites": [["Li", "2a", 0, 0, 0], ["Li", "4g", 0, 0.3082, 0], ["Mg", "4h", 0, 0.1678, 0.5], ["Pu", "2d", 0, 0.5, 0.5], ["O", "4i", 0.2344, 0, 0.7269], ["O", "8j", 0.2419, 0.3313, 0.7351]], "relaxed_in": "r²SCAN", "starting_structure": "a calculated one from the Alexandria database"}, "ground_state": {"method": "r²SCAN", "program": "dft", "energy_above_hull_meV_per_atom": 52, "magnetic_order": "antiferromagnetic"}, "notes_on_the_results": {"notes": ["Every transition is moved up by 1.86 eV, which makes the least direct gap 3.17 eV, as in HSE06. That is also its band gap, to within 0.02 eV.", "The transition across r²SCAN's least direct gap is forbidden or nearly so: its Kane energy 2|p|²/m is under 0.01 eV. No transition at that point up to 3.0 eV higher has a mean Kane energy of 1 eV.", "Some polarisation reaches 1 per μm at 3.37 eV, and each has done so by 4.05 eV. But they don't all reach it at once until 4.49 eV.", "Up to 10 eV, the mean ε₂, smoothed by 0.1 eV, has a peak of 4.2 at 6.9 eV.", "Sunlight (AM1.5G) offers 1.2 mA/cm² above the band gap of 3.15 eV, of which a film 500 nm thick on a mirror, with no reflection at its front, absorbs 0.3. With only the radiative loss of a perfect absorber with that gap, a film's efficiency would be 0.8%. That is as uncertain as the absorption near the edge.", "The shift exceeds the gap that it corrects, so the strength of the absorption near the edge is uncertain. Where that absorption is strong, the index is uncertain too, even at long wavelengths. In a magnet one shift for all transitions is crude, and those within an ion's own shell, which colour many such crystals, are missing. With Pu, spin–orbit coupling could lower the edge by anything from almost nothing to about 1.2 eV, and no value from this spectrum is corrected for that. If p, d or f levels of Pu form a band edge, spin–orbit coupling mixes them, which can brighten a weak or forbidden transition, though not one that parity forbids, and can shrink the spread between polarisations. r²SCAN misplaces the f levels of Pu, so the transitions from or to them are unreliable.", "The remaining notes are on the crystal's structure and ground state.", "The ground state's moments on plutonium are the spins alone, without the orbital moments that spin–orbit coupling brings. The real moments on plutonium, and their order, may be quite different, or they may vanish."]}, "run_times": {"this_property": ["HSE06 single point with band energies, 2 runs (24 atoms, 32 k-points, bands at 4 k-points, spin-polarised): 22 to 32 min each on 16 vCPUs (Intel Xeon).", "PBEsol+U single point, 2 runs (24 atoms, 12 k-points, spin-polarised): 33 s to 4.3 min each on 4 vCPUs (Intel Xeon).", "PBEsol+U search for the lowest filling of the orbitals (24 atoms, 12 k-points, spin-polarised, light settings): 6.7 min on 4 vCPUs (Intel Xeon).", "r²SCAN single point with independent-particle optics, 2 runs (24 atoms, 144 k-points, spin-polarised): 4.8 min (1 k-point for the optics, 54 empty bands) and 22 min (84 empty bands, k·p interpolation between the k-points) on 16 vCPUs (Intel Xeon).", "Together these used 22 vCPU-hours."]}}